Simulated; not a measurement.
{"formula": "BaAgP3O9", "space_group": "P2_12_12_1", "property": "surface energy and band edges", "of": {"face": "(0 1 1)", "termination": "BaO, with O at 0.13 Å beneath it as cut"}, "method": {"name": "r²SCAN on a slab, with HSE06 for the band edges that are marked so", "program": "dft", "known_error": "In our tests on ten faces, ionisation energies were on average 0.4 eV off in HSE06 and 0.8 in r²SCAN, and up to 1.1 and 1.7 too low (MgO), and seven faces' affinities 0.3 and 0.4 eV off on average, and up to 0.9 and 1.2; the surface energy is untested."}, "notes": ["The cut breaks 10.2 Ba–O (2.73 to 3.06 Å) and 6.1 Ag–O (2.38 to 2.66 Å) bonds per nm², for the two new faces together.", "The slab is bare and stoichiometric. A learned potential (PET-OMat) chose its cut and starting positions, from which r²SCAN relaxed it, with its middle held. A reconstruction may have been missed.", "The remaining notes are on the crystal's structure and ground state.", "r²SCAN puts Cu's and Ag's filled d levels too high, so such a compound's gap is typically 0.8 to 1.5 eV too narrow, and can close."], "values": {"surface_energy_J_per_m2": 0.42, "ionisation_energy_eV": 5.44, "electron_affinity_eV": 1.71, "ionisation_energy_hse06_eV": 6.46, "electron_affinity_hse06_eV": 1.34, "gap_at_face_eV": 3.73, "tensile_surface_stress_averaged_over_directions_N_per_m": -0.1, "outer_atoms_move_out_from_slab_middle_A": {"O": -0.07, "Ba": -0.23}}, "structure": {"cell": {"a": 5.91, "b": 11.113, "c": 12.358}, "sites": [["Ag", "4a", 0.1029, 0.0166, 0.3665], ["Ba", "4a", 0.0958, 0.3904, 0.4187], ["P", "4a", 0.0896, 0.2956, 0.6854], ["P", "4a", 0.1055, 0.6537, 0.6432], ["P", "4a", 0.1113, 0.9138, 0.6317], ["O", "4a", -0.0075, 0.0627, 0.9308], ["O", "4a", 0.0139, 1.001, 0.5526], ["O", "4a", 0.0837, 0.1797, 0.763], ["O", "4a", 0.0766, 0.4021, 0.7732], ["O", "4a", 0.1062, 0.7815, 0.5806], ["O", "4a", 0.1154, 0.7979, 0.886], ["O", "4a", 0.1633, 0.0587, 0.1796], ["O", "4a", 0.1733, 0.3673, 0.1978], ["O", "4a", 0.1886, 0.6994, 0.1287]], "relaxed_in": "r²SCAN", "starting_structure": "a measured one from the Crystallography Open Database", "slab": {"atoms": 168, "thickness_A": 24.8, "surface_cell": {"a": 5.91, "b": 16.62, "gamma": 90.0}}}, "ground_state": {"method": "r²SCAN", "program": "dft", "energy_above_hull_meV_per_atom": 0, "magnetic_order": "none"}, "run_times": {"this_property": ["The learned potential PET-OMat, first guess at the structure, which DFT may not use (56 atoms): 12 s on 4 vCPUs (AMD EPYC).", "The learned potential PET-OMat, screening and relaxations of candidate slabs, 4 runs: from 3.9 min (at most 128 atoms, 1 face) to 16 min (at most 128 atoms, 7 faces) on 16 vCPUs, summing to 35 min.", "r²SCAN relaxation in a fixed cell, 5 runs (cell with vacuum): from 60 s (56 atoms, 6 k-points, 8 steps) to 3.8 min (168 atoms, 3 k-points, 8 steps) on 16 vCPUs (Intel Xeon), summing to 12 min.", "r²SCAN single point, 10 runs: from 24 s (56 atoms, 8 k-points, cell with vacuum) to 3.9 min (168 atoms, 8 k-points, cell with vacuum) on 16 vCPUs (Intel Xeon), summing to 12 min.", "r²SCAN single point with band energies, 2 runs (8 k-points, bands at 18 k-points, cell with vacuum): 3.8 min (112 atoms) and 11 min (168 atoms) on 16 vCPUs (Intel Xeon).", "r²SCAN single point with band energies (56 atoms, 8 k-points, bands at 1 k-point): 85 s on 4 vCPUs (Intel Xeon).", "HSE06 single point with band energies (56 atoms, 8 k-points, bands at 1 k-point): 61 s on 32 vCPUs (Intel Xeon).", "HSE06 single point, 2 runs (cell with vacuum): 3.4 min (56 atoms, 6 k-points) and 5.5 min (112 atoms, 3 k-points) on 16 vCPUs (Intel Xeon).", "Together these used 23 vCPU-hours.", "These runs were for 3 cuts of its faces together."]}}